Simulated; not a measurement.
{"material": "amorphous SiO₂/largely crystalline HfO₂ with an oxide layer of Ra", "family": "dipole layers between amorphous silica and largely crystalline hafnia", "design": {"dopant": "Ra", "codopant": null, "share": 50}, "added_cations_1e14_per_cm2": {"Ra": 7.26}, "method": "Learned potentials made this structure. NEP89 quenched the two films, and PET-MAD relaxed them, and then, with every mass set to 25 u, melted the middle of the stack at 5000 K, held it at 3200 K for 4.5 ps, cooled it to 1400 K in 9 ps and then to 100 K, and relaxed it. r²SCAN at 500 eV (PAW, Γ point, dipole correction) then relaxed it for up to 12 steps, towards 0.12 eV/Å. Atoms tagged 0 stayed where the potentials put them, and those tagged 2 moved as one body. The undoped stacks' and crystalline oxides' values were calculated beforehand in the DFT code, with the same PAW files. A threshold shift is the vacuum step of a blank, which is the same stack with a layer of HfO₂, less this stack's.", "check_against_measurements": "This method missed its check: for six elements, differences between mean shifts were 0.32 V off, where 0.25 was allowed and predicting no change gives 0.44. That supports a large change's direction, and not its size. The other quantities are unchecked. No measured shift was compared for Ra.", "limits": "There is no silicon channel, gate metal or fixed charge, and the layer was put at the interface by hand. The potentials have no explicit long-range electrostatics. PET-MAD's energies favour large dipoles more than r²SCAN's do, so it probably exaggerates differences between layers. The slab's free faces can set its gap. The melt's height is fixed by an assumed volume for each oxide, which the added thickness mostly repeats.", "note": "This is one small glass. Its step scatters from glass to glass by 0.6 to 1.2 V, depending on the layer, so only the mean of many is a prediction. A state's shares are as the DFT code divides it among the atoms, and another division would give other shares.", "zero_of_the_shifts": "The blank only adds HfO₂ to HfO₂, which should shift nothing, yet its vacuum step lies 0.26 ± 0.05 V from that of the stack with no layer, for an unknown cause. So the zero of these shifts is unsure by about that much, and those from the blank were mostly more negative than the measured ones.", "threshold_shift_of_all_cells_V": {"mean": -1.057, "standard_error": 0.083, "cells": 127, "mean_from_the_stack_with_no_layer": -0.793}, "r2SCAN": {"vacuum_step_hafnia_less_silica_eV": -1.327, "slab_gap_eV": 3.501, "highest_filled_state_shares": {"Si": 0.01, "O": 0.93, "Hf": 0.01, "Ra": 0.04}, "lowest_empty_state_shares": {"Si": 0.0, "O": 0.44, "Hf": 0.55, "Ra": 0.01}, "threshold_shift_V": -0.457, "largest_force_left_eV_per_angstrom": 0.104, "dopants": {"Ra": {"effective_coordination_number": 5.79, "oxygen_bond_angstrom": 2.786, "share_of_its_oxygens_on_Si": 0.47, "share_of_its_oxygens_on_Hf": 0.65}}, "Si_O_Si_bridges": 43, "oxygens_on_one_Si": 10, "O_O_bonds": 0}, "structure_from_the_learned_potentials": {"cell_angstrom": [10.5, 10.5, 30.0], "elements": "Si Si Si O O Si O Si O O O O O Si O Si O Si O O O Si O O Si O O O O O Si Si Si O Si Si O Si O O O O Si O Si O O O O O Si Si O O O Si Si O O O Si O O Si O O O O O O O O O O Hf O Hf Hf Hf O O Hf O O O O O O Hf Hf O Hf Hf O O Hf Hf O O Hf Hf Hf O O O Hf O Hf O Hf Hf O O O O O Hf O O Hf O O O O O O O O O O Hf O O O O O Hf O O Hf O O O Hf O Ra Ra Ra O Ra Ra O O O O Ra O O Ra Ra", "tags": "0111111110000101010111011111001000110011111001111100000000010000100101112111222211211221122121221212212121112212111211221111212112112221212222211111111111111111", "positions_angstrom": [[6.223, 4.49, 6.547], [6.173, 4.451, 9.566], [8.185, 2.643, 10.724], [3.082, 4.713, 14.134], [2.892, 7.204, 9.536], [2.836, 4.504, 12.585], [0.835, 4.899, 9.617], [0.418, 5.569, 11.046], [1.247, 4.736, 12.18], [4.187, 0.811, 5.896], [7.568, 8.087, 5.998], [6.368, 3.982, 8.074], [7.666, 4.291, 5.799], [0.265, 9.728, 15.147], [9.73, 7.758, 7.479], [3.947, 1.527, 11.931], [4.166, 2.169, 8.09], [5.487, 0.479, 14.394], [9.373, 4.705, 7.733], [0.751, 9.126, 16.625], [3.533, 3.122, 12.017], [1.556, 10.081, 12.382], [4.89, 8.663, 6.351], [6.285, 9.509, 14.358], [7.867, 6.075, 11.413], [6.648, 3.254, 10.54], [9.375, 5.486, 11.568], [8.493, 2.474, 12.258], [3.679, 10.112, 8.19], [10.27, 10.38, 7.206], [7.343, 10.466, 9.332], [9.988, 9.17, 8.22], [6.169, 7.696, 6.807], [6.127, 0.39, 8.372], [6.536, 8.0, 10.047], [4.012, 6.361, 10.34], [9.416, 6.224, 5.449], [9.2, 7.764, 5.944], [9.365, 3.309, 9.849], [4.663, 5.067, 9.638], [2.64, 0.79, 12.528], [0.639, 7.158, 10.818], [1.677, 8.187, 10.078], [8.571, 9.499, 8.897], [10.389, 3.931, 8.746], [7.199, 5.639, 9.974], [8.055, 1.166, 10.066], [7.843, 7.668, 11.02], [5.195, 7.404, 10.759], [10.49, 0.739, 15.676], [9.216, 4.729, 6.103], [3.746, 9.859, 6.57], [6.428, 7.874, 8.43], [5.076, 3.48, 5.941], [2.205, 9.547, 6.029], [0.645, 10.102, 5.873], [0.906, 2.618, 6.204], [0.977, 9.071, 8.841], [0.717, 1.18, 5.401], [6.508, 9.588, 10.431], [3.995, 2.358, 6.47], [5.842, 6.102, 6.508], [2.51, 2.918, 6.078], [4.596, 0.791, 8.853], [4.316, 1.046, 10.421], [0.59, 2.769, 7.824], [10.373, 3.712, 5.527], [0.168, 10.473, 11.799], [10.183, 8.895, 5.178], [5.217, 1.075, 12.856], [4.119, 0.421, 15.208], [1.404, 9.493, 13.963], [9.78, 4.852, 23.0], [3.99, 5.634, 20.986], [7.583, 8.292, 15.856], [0.103, 1.663, 18.555], [1.031, 0.716, 23.293], [6.28, 8.625, 24.39], [2.776, 3.378, 24.392], [6.28, 10.099, 23.0], [2.897, 0.547, 18.918], [9.803, 4.976, 20.47], [6.279, 2.126, 22.807], [5.754, 7.64, 16.455], [9.891, 4.997, 18.512], [4.528, 2.082, 24.765], [1.029, 2.087, 24.765], [2.849, 3.366, 19.162], [4.363, 2.033, 19.177], [9.779, 3.38, 24.392], [2.781, 10.102, 23.006], [10.001, 1.665, 20.545], [6.276, 3.377, 24.391], [7.001, 5.757, 12.703], [1.03, 7.335, 24.765], [9.782, 8.629, 24.394], [2.841, 10.115, 20.604], [2.78, 2.129, 22.806], [9.294, 7.075, 20.131], [4.529, 0.715, 23.291], [4.527, 5.963, 23.285], [6.443, 1.911, 17.033], [6.282, 7.375, 22.803], [2.762, 6.576, 18.227], [8.025, 2.082, 24.763], [2.767, 3.873, 21.025], [4.503, 0.591, 21.107], [2.777, 6.941, 20.104], [8.03, 7.332, 24.759], [1.029, 5.968, 23.289], [10.123, 8.55, 20.947], [1.025, 4.529, 24.818], [6.399, 2.59, 19.173], [1.072, 0.525, 21.251], [6.557, 1.532, 15.046], [4.528, 4.523, 24.813], [9.378, 3.185, 17.701], [8.416, 8.968, 17.496], [9.785, 2.131, 22.808], [2.78, 8.627, 24.392], [8.002, 1.21, 21.224], [9.342, 9.03, 14.758], [0.691, 3.357, 20.902], [4.744, 3.182, 20.918], [8.028, 4.524, 24.814], [8.81, 3.174, 19.842], [9.782, 10.101, 23.005], [1.432, 8.526, 20.281], [7.878, 4.967, 21.215], [6.278, 4.849, 23.0], [9.821, 10.448, 17.665], [1.19, 5.847, 21.108], [4.531, 7.33, 24.758], [2.778, 7.378, 22.805], [9.79, 7.381, 22.806], [9.531, 10.053, 19.761], [8.028, 5.964, 23.287], [8.24, 6.521, 15.647], [2.776, 4.851, 23.003], [8.029, 0.713, 23.292], [4.532, 9.772, 24.817], [8.028, 9.773, 24.817], [1.032, 9.777, 24.822], [6.912, 3.088, 21.003], [4.695, 2.946, 17.275], [4.99, 7.08, 13.746], [0.398, 6.409, 16.718], [8.421, 4.009, 14.312], [10.446, 3.744, 16.149], [3.619, 9.186, 17.092], [2.402, 2.596, 15.812], [2.31, 9.02, 11.339], [7.552, 3.692, 16.92], [4.014, 8.537, 19.994], [3.493, 5.812, 11.781], [6.633, 9.542, 19.94], [5.492, 0.439, 18.062], [8.35, 1.257, 17.43], [5.845, 5.452, 18.047], [8.36, 10.315, 12.592]]}, "structure_after_r2SCAN": {"cell_angstrom": [10.5, 10.5, 30.0], "elements": "Si Si Si O O Si O Si O O O O O Si O Si O Si O O O Si O O Si O O O O O Si Si Si O Si Si O Si O O O O Si O Si O O O O O Si Si O O O Si Si O O O Si O O Si O O O O O O O O O O Hf O Hf Hf Hf O O Hf O O O O O O Hf Hf O Hf Hf O O Hf Hf O O Hf Hf Hf O O O Hf O Hf O Hf Hf O O O O O Hf O O Hf O O O O O O O O O O Hf O O O O O Hf O O Hf O O O Hf O Ra Ra Ra O Ra Ra O O O O Ra O O Ra Ra", "tags": "0111111110000101010111011111001000110011111001111100000000010000100101112111222211211221122121221212212121112212111211221111212112112221212222211111111111111111", "positions_angstrom": [[6.223, 4.49, 6.547], [6.195, 4.435, 9.581], [8.19, 2.646, 10.713], [3.106, 4.776, 14.15], [2.956, 7.187, 9.461], [2.888, 4.53, 12.597], [0.846, 4.914, 9.58], [0.49, 5.586, 11.03], [1.3, 4.724, 12.153], [4.187, 0.811, 5.896], [7.568, 8.087, 5.998], [6.368, 3.982, 8.074], [7.666, 4.291, 5.799], [0.62, 9.533, 15.019], [9.73, 7.758, 7.479], [4.018, 1.555, 11.937], [4.166, 2.169, 8.09], [5.659, 0.416, 14.3], [9.373, 4.705, 7.733], [1.047, 8.844, 16.469], [3.608, 3.153, 12.04], [1.724, 10.026, 12.303], [4.89, 8.663, 6.351], [6.407, 9.449, 14.202], [7.939, 6.125, 11.397], [6.636, 3.202, 10.512], [9.449, 5.539, 11.538], [8.535, 2.526, 12.233], [3.679, 10.112, 8.19], [10.27, 10.38, 7.206], [7.352, 10.482, 9.337], [9.988, 9.17, 8.22], [6.169, 7.696, 6.807], [6.127, 0.39, 8.372], [6.556, 8.035, 10.047], [4.052, 6.367, 10.333], [9.416, 6.224, 5.449], [9.2, 7.764, 5.944], [9.36, 3.326, 9.83], [4.698, 5.072, 9.626], [2.725, 0.794, 12.525], [0.766, 7.168, 10.827], [1.763, 8.191, 10.029], [8.571, 9.499, 8.897], [10.389, 3.931, 8.746], [7.248, 5.582, 10.009], [8.1, 1.171, 10.042], [7.912, 7.689, 10.915], [5.244, 7.399, 10.766], [11.012, 0.55, 15.585], [9.216, 4.729, 6.103], [3.746, 9.859, 6.57], [6.428, 7.874, 8.43], [5.076, 3.48, 5.941], [2.205, 9.547, 6.029], [0.645, 10.102, 5.873], [0.906, 2.618, 6.204], [0.977, 9.071, 8.841], [0.717, 1.18, 5.401], [6.517, 9.615, 10.436], [3.995, 2.358, 6.47], [5.842, 6.102, 6.508], [2.51, 2.918, 6.078], [4.596, 0.791, 8.853], [4.333, 1.078, 10.407], [0.59, 2.769, 7.824], [10.373, 3.712, 5.527], [0.303, 10.373, 11.775], [10.183, 8.895, 5.178], [5.312, 1.104, 12.81], [4.317, 0.354, 15.157], [1.694, 9.258, 13.802], [10.352, 4.823, 22.889], [4.617, 5.643, 20.92], [8.097, 8.075, 15.77], [0.556, 1.583, 18.367], [1.603, 0.688, 23.182], [6.852, 8.597, 24.279], [3.348, 3.35, 24.281], [6.852, 10.071, 22.889], [3.396, 0.51, 18.826], [10.397, 4.921, 20.291], [6.851, 2.098, 22.696], [6.26, 7.347, 16.197], [10.596, 4.868, 18.366], [5.1, 2.054, 24.654], [1.602, 2.059, 24.654], [3.381, 3.344, 19.058], [4.894, 1.967, 19.054], [10.352, 3.352, 24.281], [3.353, 10.073, 22.895], [10.564, 1.614, 20.354], [6.849, 3.349, 24.28], [7.147, 5.902, 12.749], [1.602, 7.307, 24.654], [10.355, 8.601, 24.283], [3.398, 10.083, 20.508], [3.352, 2.101, 22.696], [9.947, 7.013, 20.052], [5.102, 0.687, 23.18], [5.099, 5.935, 23.174], [6.915, 1.839, 16.872], [6.855, 7.347, 22.692], [3.408, 6.508, 18.187], [8.598, 2.054, 24.652], [3.307, 3.849, 20.906], [5.046, 0.568, 21.02], [3.367, 6.916, 20.052], [8.603, 7.304, 24.648], [1.601, 5.94, 23.178], [10.666, 8.544, 20.841], [1.598, 4.501, 24.707], [6.938, 2.479, 19.082], [1.605, 0.473, 21.147], [6.8, 1.43, 14.918], [5.1, 4.495, 24.702], [9.788, 3.151, 17.544], [8.691, 8.98, 17.407], [10.358, 2.103, 22.697], [3.352, 8.599, 24.281], [8.578, 1.157, 21.121], [9.618, 9.037, 14.616], [1.25, 3.269, 20.775], [5.276, 3.155, 20.81], [8.6, 4.496, 24.703], [9.344, 3.136, 19.733], [10.354, 10.073, 22.894], [2.005, 8.457, 20.331], [8.472, 4.928, 21.117], [6.851, 4.82, 22.889], [10.213, 10.336, 17.495], [1.828, 5.718, 20.995], [5.103, 7.302, 24.648], [3.35, 7.35, 22.694], [10.362, 7.353, 22.695], [10.066, 9.98, 19.609], [8.6, 5.935, 23.176], [9.057, 6.466, 15.714], [3.349, 4.823, 22.892], [8.602, 0.685, 23.181], [5.104, 9.744, 24.706], [8.6, 9.745, 24.706], [1.604, 9.749, 24.711], [7.472, 3.043, 20.861], [5.166, 2.851, 17.187], [5.048, 7.146, 13.734], [1.182, 6.101, 16.369], [8.752, 4.168, 14.225], [10.779, 3.579, 15.958], [4.17, 9.057, 17.04], [2.69, 2.364, 15.878], [2.493, 9.059, 11.192], [7.955, 3.64, 16.82], [4.568, 8.525, 19.908], [3.52, 5.833, 11.767], [7.175, 9.511, 19.829], [5.981, 0.388, 17.952], [8.825, 1.207, 17.219], [6.043, 5.298, 17.953], [8.462, 10.387, 12.6]]}, "run_times": ["melt and quench of 2 cells with the learned potential PET-MAD, 64 runs (160 atoms): 1,939 to 7,159 s each on 4 vCPUs (AMD EPYC, Intel Xeon).", "r²SCAN relaxation, 127 runs (160 atoms): 325 to 2,593 s each on 16 vCPUs (AMD EPYC, Intel Xeon).", "HSE06 single point, 4 runs (160 atoms): 514 to 801 s each on 16 vCPUs (AMD EPYC, Intel Xeon)."]}